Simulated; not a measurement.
{"formula": "Sn6Sb2AsTe3", "space_group": "C2/m", "property": "relaxed structure and formation energy", "method": {"name": "r²SCAN+rVV10", "program": "dft"}, "notes": ["A learned potential took the relaxation's first steps, and DFT finished it. No distortion of lower symmetry was looked for, except any that an order of spins or orbitals brings, so the crystal may be unstable against one.", "The values with spin–orbit coupling rest on a further run, with no atom moved. All the others leave it out.", "The hull is built from a list of measured and predicted phases of these elements, in the same method. Most of those were relaxed by a learned potential and then loosely by DFT, which in a few left the potential's cell as it was.", "The states at the Fermi level are averaged over about 0.1 eV.", "A label such as Sn1 counts that element's sites, in the structure's order.", "Our list of phases has no other structure of this formula, so none was compared."], "values": {"formation_energy_eV_per_atom": -0.125, "energy_above_hull_meV_per_atom": 38, "cohesive_energy_eV_per_atom": 3.2, "band_gap_eV": 0.0, "states_at_fermi_level_per_eV_per_atom": 0.55, "unenhanced_sommerfeld_coefficient_mJ_per_K2_per_mol_of_atoms": 1.29, "density_g_per_cm3": 6.78, "volume_Å3_per_atom": 28.83, "magnetic_order": "none", "formation_energy_with_spin_orbit_eV_per_atom": -0.118, "band_gap_with_spin_orbit_eV": 0.0, "states_at_fermi_level_with_spin_orbit_per_eV_per_atom": 0.55, "dimensions_of_bonding": 3, "is_polar": false, "nearest_neighbours_Å": {"Sn–As": 2.9, "Sn–Sb": 3.03, "Sn–Te": 3.1}, "neighbours": {"Sn1": "1 As at 2.91 Å, 2 Sb at 3.04 Å and 3 Te (2 at 3.13 and 1 at 3.20 Å) [SnAsTe₃, with angles of 86, 89, 93 and 179°]", "Sn2": "1 As at 2.90 Å, 2 Sb at 3.03 and 3.04 Å and 3 Te (1 at 3.10, 1 at 3.12 and 1 at 3.22 Å) [SnAsTe₃, with angles of 84 to 178°]", "Sb": "6 Sn (2 at 3.03 and 4 at 3.04 Å) [octahedron, angles 84 to 93°]", "As": "6 Sn (4 at 2.90 and 2 at 2.91 Å) [AsSn₆ octahedron]", "Te1": "6 Sn (4 at 3.12 and 2 at 3.20 Å) [TeSn₆ octahedron, angles 83 to 97°]", "Te2": "6 Sn (2 at 3.10, 2 at 3.13 and 2 at 3.22 Å) [TeSn₆ octahedron, angles 83 to 95°]"}, "lowest_mixture_of_other_formulas": [{"formula": "SnTe", "space_group": "Fm-3m", "share_of_atoms": 0.5, "formation_energy_eV_per_atom": -0.283, "structure_is_from": "the Materials Project"}, {"formula": "SnSb", "space_group": "C2/m", "share_of_atoms": 0.278, "formation_energy_eV_per_atom": -0.014, "structure_is_by_analogy": true}, {"formula": "Sn4As3", "space_group": "R-3m", "share_of_atoms": 0.194, "formation_energy_eV_per_atom": -0.087, "structure_is_from": "the Materials Project"}, {"formula": "Sb", "share_of_atoms": 0.028}], "energy_above_that_mixture_meV_per_atom": 38}, "structure": {"cell": {"a": 7.485, "b": 12.908, "c": 7.561, "beta": 108.68}, "sites": [["Sn", "4i", 0.2421, 0, 0.7661], ["Sn", "8j", 0.2352, 0.1594, 0.23], ["Sb", "4g", 0, 0.3342, 0], ["As", "2a", 0, 0, 0], ["Te", "2d", 0, 0.5, 0.5], ["Te", "4h", 0, 0.1699, 0.5]], "relaxed_in": "r²SCAN+rVV10", "before_relaxation": {"source": "a calculated one from the Alexandria database", "space_group": "C2/m", "cell": {"a": 7.596, "b": 12.98, "c": 7.699, "beta": 108.88}, "sites": [["Sn", "4i", 0.2386, 0, 0.7647], ["Sn", "8j", 0.2361, 0.1596, 0.23], ["Sb", "4g", 0, 0.3348, 0], ["As", "2a", 0, 0, 0], ["Te", "2d", 0, 0.5, 0.5], ["Te", "4h", 0, 0.1703, 0.5]]}}, "notes_on_the_results": {"notes": ["Through its 1 As and 3 Te, each Sn shares edges with 5 Sn, and corners with 10 Sn (Sn–As/Te–Sn 88 to 180°). That count leaves out Sb.", "The formation energy is relative to grey Sn, rhombohedral Sb, grey As and trigonal Te.", "No lower state came from starting with parallel or opposed spins."], "on_the_method": {"known_error": "On compounds with a large volume per atom in our tests, it missed measured formation enthalpies by 0.06 eV per atom and volumes by 1.7% on average. Its competing phases and elements may have used any of our builds. Put on one zero, their energies agreed within 0.13 meV per atom in nine of ten, but about one magnetic run in fifty ended in another state."}}, "run_times": {"relaxation_and_ground_state": ["The learned potential PET-MAD, first guess at the structure, which DFT may not use (12 atoms): 18 s on 4 vCPUs (AMD EPYC).", "r²SCAN+rVV10 single point (12 atoms, 3×3×3 k-mesh, spin-polarised): 12 s on 4 vCPUs (Intel Xeon).", "r²SCAN+rVV10 single point, 10 runs: from 5 s (12 atoms, 96 k-points, light settings) to 37 s (24 atoms, 48 k-points, spin-polarised, light settings) on 16 vCPUs, summing to 2.7 min.", "r²SCAN+rVV10 relaxation, 2 runs (12 atoms, 5 steps): 14 s (5×5×5 k-mesh) and 24 s (256 k-points) on 16 vCPUs (AMD EPYC).", "r²SCAN+rVV10 single point with band energies (12 atoms, 135 k-points, bands at 211 k-points): 20 s on 16 vCPUs (AMD EPYC).", "r²SCAN+rVV10 single point with density of states (12 atoms, 63 k-points, 504-point k-mesh for the density of states): 15 s on 16 vCPUs (AMD EPYC).", "r²SCAN+rVV10+SOC single point with density of states (12 atoms, 63 k-points, 504-point k-mesh for the density of states): 75 s on 16 vCPUs (Intel Xeon).", "Together these used 85 vCPU-minutes."]}}